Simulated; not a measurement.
{"formula": "Rb2Li2SiO4", "space_group": "P-1", "property": "point defect", "of": {"defect": "N on O's site", "site": ["O", "2i", 0.1398, 0.3581, 0.6128]}, "method": {"name": "HSE06 supercell at one k-point, with the atoms held where r²SCAN left them after a search in PBEsol, and corrected for its size", "program": "VASP 6.6.1, with our DFT code for the band gap and the permittivities, and pydefect 0.10.1 for the correction"}, "notes": ["Only the nearest neighbours are listed, so longer bonds may be left out.", "The remaining notes are on the crystal's structure and ground state.", "The gap in r²SCAN is typically 20 to 30% too narrow, by our tests."], "caution": "Some of these results are doubtful; see the notes after them.", "values": {"host_band_gap_eV": 5.73, "stable_charges": [2, 1, 0, -1], "transition_levels": [{"charges": "+2/+1", "above_valence_band_eV": 0.41, "below_conduction_band_eV": 5.32}, {"charges": "+1/0", "above_valence_band_eV": 1.0, "below_conduction_band_eV": 4.73}, {"charges": "0/-1", "above_valence_band_eV": 2.85, "below_conduction_band_eV": 2.88}]}, "structure": {"cell": {"a": 5.458, "b": 5.634, "c": 8.672, "alpha": 83.65, "beta": 74.92, "gamma": 85.94}, "sites": [["Rb", "2i", 0.025, 0.1521, 0.2651], ["Rb", "2i", 0.2911, 0.7256, 0.0205], ["Li", "2i", 0.1971, 0.593, 0.4197], ["Li", "2i", 0.4287, 0.1857, 0.4387], ["Si", "2i", 0.3535, 0.3137, 0.72], ["O", "2i", 0.1398, 0.3581, 0.6128], ["O", "2i", 0.2298, 0.2057, 0.9023], ["O", "2i", 0.4196, 0.8663, 0.3807], ["O", "2i", 0.4994, 0.5598, 0.7191]], "relaxed_in": "r²SCAN", "starting_structure": "a calculated one from the Materials Project"}, "ground_state": {"method": "r²SCAN", "program": "our DFT code", "energy_above_hull_meV_per_atom": 0, "magnetic_order": "none"}, "notes_on_the_results": {"notes": ["Charges from +3 to −1 were calculated, in a supercell of 72 atoms whose images lie 10.3 Å apart. There, at one mean-value k-point, away from Γ, VASP relaxed 16 defect structures with PBEsol, and then, with r²SCAN, the best at each charge that the defect held. A relaxation stops, often at its first step in the second functional, once it is predicted to gain under 4 meV more in the first or 8 meV in the second, and that gain is counted. One that runs out of steps may have up to 50 meV left. The size correction (after Kumagai and Oba) uses a static permittivity of 7.0 to 9.9 by axis. Of three sites it is on the one that is lowest at a charge of −1, by 0.11 and 0.47 eV in PBEsol. Its other charges were started only there, and on another site its levels may differ. Of the four sites that O has, only three were calculated.", "VASP then ran HSE06 on four of the defect's structures and on the perfect cell, with the atoms held. Those are the states that were stable in r²SCAN or might become so, and the hybrid hasn't tested any other charge. The valence-band top is the perfect cell's highest level, moved by r²SCAN's step from its k-point to the true top, and the gap of 5.7 eV is HSE06's by our DFT code.", "As the Fermi level rises through the gap, the defect's charge goes from +2 to +1, then 0, then −1. (+2/+1) lies 0.41 eV above the valence-band top and 5.32 eV below the conduction-band bottom. (+1/0) lies 1.00 eV above the valence-band top and 4.73 eV below the conduction-band bottom. (0/−1) lies 2.85 eV above the valence-band top and 2.88 eV below the conduction-band bottom.", "Counting from the valence-band top, the study from r²SCAN's energies, in the same gap, has (+2/+1) at 0.37 eV; (+1/0) at 0.77 eV; (0/−1) at 2.91 eV.", "At a charge of −1, it has 1 Si at 1.68 Å and 3 Li at 1.90 to 2.07 Å, where O had 1 Si at 1.66 Å and 3 Li at 1.93 to 2.14 Å. At a charge of 0, with one unpaired electron and 77% of the atoms' spin on one N, it has 1 Si at 1.73 Å and 3 Li at 1.99 to 2.14 Å, where O had 1 Si at 1.66 Å and 3 Li at 1.93 to 2.14 Å. At a charge of +1, it has 1 O at 1.61 Å, 1 Si at 1.78 Å and 2 Li at 1.92 to 1.97 Å, where O had 1 Si at 1.66 Å and 3 Li at 1.93 to 2.14 Å (of which 1 Li is now 2.17 Å away), and lies 0.7 Å off the site, and 3 O atoms have moved 0.6 to 0.7 Å towards the defect's site. At a charge of +2, with one unpaired electron and 72% of the atoms' spin on one N, it has 1 O at 1.43 Å, 1 Si at 1.85 Å and 2 Li at 1.98 to 2.23 Å, where O had 1 Si at 1.66 Å and 3 Li at 1.93 to 2.14 Å (of which 1 Li is now 2.32 Å away), and lies 0.8 Å off the site, and 3 O atoms have moved 0.7 to 0.8 Å towards the defect's site.", "In the study in r²SCAN, the last hole at a charge of +2 and +1 is bound hardly more deeply, if at all, than one that traps itself in the perfect crystal, which gains 0.89 eV with its self-interaction avoided. So it may belong or pass to the host, and those charges may not be stable. HSE06 often makes so wide a gap too narrow, by a few tenths of an eV or, in the widest, by over 2 eV, so levels may lie further from one edge or both than is given, and one just inside the true gap may be missed."], "on_the_method": {"known_error": "Only two deep acceptors' levels were checked, which were 0.06 and 0.13 eV deeper than measured."}}, "run_times": {"this_property": ["Our DFT code, r²SCAN single point (18 atoms, 36 k-points): 9 s on 4 vCPUs (Intel Xeon).", "Our DFT code, HSE06 single point with band energies (18 atoms, 24 k-points, bands at 1 k-point): 49 s on 16 vCPUs (AMD EPYC).", "Our DFT code, r²SCAN single point with band energies (18 atoms, 84 k-points, bands at 4 k-points): 8 s on 16 vCPUs (Intel Xeon).", "Our DFT code, r²SCAN DFPT Γ-point phonons, permittivity and Born charges with their ground state (18 atoms, 36 k-points, further k-points of its own for the field's response): 1.7 min on 4 vCPUs (Intel Xeon 6975P-C).", "pydefect, finite-size charge corrections, 20 runs: 2 to 3 s each on 4 vCPUs, summing to 51 s.", "Its runs, timed or not, include those on the perfect crystal, and the semilocal search for the defect's structures."]}}